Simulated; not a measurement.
{"material": "amorphous Si₁O₀.₄₄N₁.₀₄ on monolayer MoS₂", "family": "amorphous insulators on monolayer channels", "design": {"channel": "MoS2", "host": "Si", "guest": null, "share": 0.5, "nitrogen": 0.7}, "what": "one periodic stack of amorphous Si₁O₀.₄₄N₁.₀₄ and monolayer MoS₂, with two interfaces", "formula": "Mo12H8N60O26S24Si56", "method": "A stack is periodic, with one perfect trigonal prismatic sheet of 12 formula units between the two faces of a film of the insulator. The film was melted and quenched alone by the learned potential PET-MAD, with every mass set to 25 u, and four hydrogens on each face, which extra anions balance (two H₂O in an oxide). Restraints kept it within 21 Å, the anions apart, and each hydrogen on an anion near its face. That potential, with D3's dispersion, laid the sheet on the film and set the stack's height. Then r²SCAN+rVV10 relaxed its atoms for up to about eight steps at Γ, and r²SCAN at one other k-point lined up the sheet and the film's middle by the potentials at their atoms. The insulator's edges are medians over 5 cells of the glass alone, which PET-MAD quenched and r²SCAN relaxed. They are from PBE0 with 1/ε∞ of exact exchange, in one snapshot of PET-MAD's zero-point and 300 K vibrations. The sheet is cut from the 2H crystal, as r²SCAN+rVV10 relaxes that. Its edges are the free sheet's in HSE06, each moved as spin–orbit coupling moves r²SCAN's. The code is our DFT code, but for the crystal, the spin–orbit shifts and the glass's ε∞, which are VASP's.", "check_against_measurements": {"summary": "This method failed its check, against 20 barriers for holes by photoemission on MoS₂ and WS₂ of one or more layers. A change of insulator was 1.31 eV off (root mean square), where 0.5 was allowed and predicting no change gives 1.28. The values were 1.0 eV off, and the worst, one each of TiO₂ and ZnO, 2.5 eV. Three changes of channel on silica were 0.95 eV off, against 0.57. Six conduction edges by internal photoemission were from 0.4 eV too low to 1.4 eV too high. These figures are from before hydrogen was tethered to the anions in the melt. The channel's gap, which the barrier for electrons subtracts, is unchecked, as are the density, the permittivity and the bonds.", "properties": {}}, "caveats": ["The barriers rest on the dipoles of the film's faces, which the potential and the assumed amount of hydrogen set, and the standard errors leave that out. The potential feels no long-range field, and nothing keeps a film unpolarised. So a stack's barriers are for the film's middle, between faces whose own can differ by 2 eV. An insulator that is grown on a sheet may meet it quite differently, and its screening of the sheet's gap isn't included.", "A stack has a gap if r²SCAN gives it over 0.3 eV at its one k-point. The others are averaged in, and the mean is unsound if they are the majority.", "By our own rule, a cell is partly crystallised if its cations' strongest Bragg peak is over half a perfect crystal's. Glassy ones have 0.15 to 0.4 of it, and some lie between.", "The hybrid's gaps of these glasses can miss those of real films by about 2 eV either way. Silica's is 9.9 eV against a measured 8.9 (Afanas'ev and Stesmans, 2000).", "The quick quench leaves defects in some films, such as molecules of water, or silicon with under four anions."], "this_stack": {"electron_barrier_ev": null, "hole_barrier_ev": null, "r2scan_gap_at_one_k_point_ev": 0.108}, "mean_of_all_stacks": {"electron_barrier_ev": null, "hole_barrier_ev": null, "percent_with_a_gap": 43.75}, "partly_crystallised": false, "strongest_bragg_peak_of_the_cations": 0.169, "closest_pair_across_without_hydrogen": {"atoms": "S–Si", "angstrom": 2.35}, "hydrogens_on_no_anion": 0, "oxygens_with_two_or_more_hydrogens": 0, "silicons_with_under_four_anions": 5, "quench_ps": 14.7, "structure_from_learned_potential": {"lattice_angstrom": [[11.0, 0.0, 0.0], [-5.5, 9.526, 0.0], [0.0, 0.0, 24.652]], "sites_fractional": [["Mo", 0.1712, 0.7498, 0.0617], ["S", 0.8353, 0.4139, 0.0018], ["S", 0.8359, 0.4255, 0.129], ["Mo", 0.3355, 0.0835, 0.0621], ["S", 0.005, 0.7524, 0.9986], ["S", 0.0037, 0.754, 0.1222], ["Mo", 0.1686, 0.2506, 0.0622], ["S", 0.8359, 0.9207, 0.9987], ["S", 0.8366, 0.9159, 0.125], ["Mo", 0.3355, 0.5822, 0.0624], ["S", 0.0008, 0.2526, 0.0008], ["S", 0.0032, 0.2495, 0.1271], ["Mo", 0.5026, 0.9169, 0.0638], ["S", 0.1667, 0.5791, 0.0], ["S", 0.1735, 0.5863, 0.1262], ["Mo", 0.5018, 0.4154, 0.0612], ["S", 0.1711, 0.0875, 0.9986], ["S", 0.1675, 0.0833, 0.124], ["Mo", 0.669, 0.7508, 0.0612], ["S", 0.3349, 0.4158, 0.9985], ["S", 0.3363, 0.416, 0.1246], ["Mo", 0.8353, 0.0839, 0.0636], ["S", 0.4997, 0.7506, 0.0004], ["S", 0.5033, 0.7487, 0.1256], ["Mo", 0.6682, 0.25, 0.0654], ["S", 0.3385, 0.9171, 0.9995], ["S", 0.3344, 0.9162, 0.1257], ["Mo", 0.8344, 0.5849, 0.0616], ["S", 0.505, 0.2481, 0.9997], ["S", 0.499, 0.2501, 0.1263], ["Mo", 0.0032, 0.9204, 0.0605], ["S", 0.6688, 0.5832, 0.9978], ["S", 0.6662, 0.5837, 0.1229], ["Mo", 0.0032, 0.4181, 0.0655], ["S", 0.6684, 0.0853, 0.0013], ["S", 0.6688, 0.0819, 0.1277], ["N", 0.885, 0.7637, 0.8765], ["Si", 0.4818, 0.0294, 0.5648], ["O", 0.102, 0.2455, 0.3615], ["N", 0.0141, 0.6841, 0.5046], ["O", 0.686, 0.6064, 0.3207], ["N", 0.9883, 0.926, 0.4943], ["N", 0.2647, 0.9136, 0.7926], ["O", 0.9673, 0.033, 0.8634], ["N", 0.5128, 0.3853, 0.534], ["O", 0.3219, 0.5352, 0.8491], ["N", 0.7532, 0.8661, 0.7954], ["N", 0.5097, 0.5202, 0.2402], ["N", 0.8874, 0.2562, 0.4096], ["O", 0.149, 0.9349, 0.5732], ["Si", 0.1459, 0.6167, 0.6603], ["Si", 0.1638, 0.829, 0.7374], ["N", 0.1921, 0.5051, 0.6327], ["N", 0.4894, 0.7376, 0.6643], ["Si", 0.6846, 0.3415, 0.3125], ["N", 0.1817, 0.9571, 0.8943], ["Si", 0.4934, 0.1158, 0.6852], ["N", 0.1687, 0.9475, 0.6876], ["Si", 0.5939, 0.834, 0.8209], ["Si", 0.9372, 0.5298, 0.7432], ["Si", 0.6755, 0.678, 0.4435], ["O", 0.9905, 0.4472, 0.7816], ["Si", 0.8631, 0.9748, 0.4827], ["O", 0.1508, 0.7369, 0.6184], ["O", 0.2732, 0.8815, 0.3166], ["O", 0.4526, 0.1143, 0.8378], ["N", 0.2842, 0.4232, 0.5372], ["N", 0.8229, 0.1825, 0.614], ["N", 0.2393, 0.2435, 0.7074], ["N", 0.2579, 0.6287, 0.3276], ["Si", 0.0739, 0.1249, 0.8133], ["Si", 0.8103, 0.6525, 0.7171], ["Si", 0.0725, 0.3663, 0.7594], ["Si", 0.9401, 0.1513, 0.3774], ["Si", 0.2377, 0.9609, 0.3648], ["N", 0.0318, 0.2925, 0.6973], ["Si", 0.4496, 0.9971, 0.7951], ["N", 0.5344, 0.5393, 0.438], ["N", 0.6241, 0.1902, 0.5507], ["Si", 0.8263, 0.9665, 0.283], ["N", 0.8158, 0.6357, 0.2263], ["N", 0.6476, 0.2676, 0.662], ["Si", 0.2194, 0.5166, 0.5636], ["Si", 0.5434, 0.1759, 0.4073], ["Si", 0.4216, 0.4475, 0.5715], ["N", 0.9189, 0.0102, 0.4157], ["N", 0.8, 0.4403, 0.5707], ["Si", 0.7794, 0.1918, 0.4661], ["Si", 0.6447, 0.3414, 0.5181], ["N", 0.8033, 0.464, 0.3595], ["Si", 0.2777, 0.0397, 0.8405], ["N", 0.5617, 0.6482, 0.5836], ["N", 0.766, 0.4854, 0.7461], ["O", 0.3084, 0.2823, 0.4334], ["O", 0.3383, 0.6906, 0.5596], ["N", 0.0149, 0.0228, 0.7567], ["N", 0.6571, 0.8151, 0.8827], ["Si", 0.8228, 0.6312, 0.3534], ["O", 0.5392, 0.3355, 0.2987], ["O", 0.441, 0.4405, 0.7785], ["O", 0.1899, 0.0591, 0.3336], ["Si", 0.1473, 0.067, 0.2704], ["N", 0.7126, 0.8035, 0.4913], ["Si", 0.3716, 0.5441, 0.7858], ["Si", 0.4822, 0.7614, 0.594], ["Si", 0.5327, 0.5996, 0.6555], ["N", 0.246, 0.737, 0.7112], ["Si", 0.2571, 0.3533, 0.3874], ["O", 0.358, 0.4001, 0.3351], ["N", 0.8212, 0.0939, 0.5081], ["N", 0.2421, 0.48, 0.7398], ["N", 0.476, 0.237, 0.7297], ["Si", 0.2239, 0.3908, 0.6774], ["N", 0.3904, 0.4411, 0.6417], ["N", 0.2815, 0.225, 0.2473], ["N", 0.5252, 0.8876, 0.3355], ["N", 0.4681, 0.723, 0.7748], ["Si", 0.3589, 0.7972, 0.3249], ["Si", 0.2184, 0.9085, 0.6268], ["O", 0.2456, 0.4787, 0.4165], ["O", 0.5483, 0.9521, 0.8289], ["N", 0.1085, 0.8573, 0.4102], ["O", 0.9833, 0.5184, 0.6809], ["N", 0.5638, 0.934, 0.5738], ["Si", 0.725, 0.7609, 0.5577], ["N", 0.647, 0.5503, 0.6824], ["N", 0.5623, 0.2982, 0.4516], ["Si", 0.8535, 0.5031, 0.2179], ["Si", 0.9133, 0.152, 0.6651], ["N", 0.9859, 0.707, 0.7456], ["O", 0.7659, 0.3616, 0.2538], ["Si", 0.4185, 0.3714, 0.2803], ["N", 0.0257, 0.6128, 0.2333], ["Si", 0.7428, 0.0394, 0.5721], ["Si", 0.7428, 0.2846, 0.6054], ["N", 0.3786, 0.0393, 0.4057], ["O", 0.3827, 0.9681, 0.5113], ["N", 0.0083, 0.0627, 0.6456], ["Si", 0.8426, 0.9353, 0.739], ["N", 0.8292, 0.8102, 0.6934], ["Si", 0.8905, 0.8901, 0.6311], ["Si", 0.9893, 0.7432, 0.2531], ["N", 0.1071, 0.9135, 0.2355], ["Si", 0.2224, 0.602, 0.3936], ["Si", 0.114, 0.7223, 0.4454], ["O", 0.0618, 0.2664, 0.8101], ["Si", 0.4117, 0.9362, 0.4495], ["Si", 0.6781, 0.6515, 0.2575], ["Si", 0.8257, 0.8766, 0.8591], ["N", 0.3974, 0.0256, 0.6246], ["N", 0.8282, 0.7231, 0.4106], ["Si", 0.6452, 0.0438, 0.3531], ["N", 0.7782, 0.9147, 0.5916], ["N", 0.2501, 0.1703, 0.8148], ["Si", 0.9372, 0.5044, 0.5262], ["Si", 0.6263, 0.3841, 0.7039], ["N", 0.7213, 0.8204, 0.2558], ["Si", 0.0499, 0.8, 0.8911], ["N", 0.2911, 0.7621, 0.4359], ["O", 0.7951, 0.0359, 0.7074], ["Si", 0.4253, 0.7951, 0.7177], ["N", 0.6289, 0.19, 0.3463], ["Si", 0.3537, 0.2731, 0.7589], ["O", 0.9609, 0.7428, 0.3183], ["Si", 0.1183, 0.0742, 0.6983], ["O", 0.0512, 0.6547, 0.8828], ["O", 0.0708, 0.4855, 0.5356], ["N", 0.6099, 0.0645, 0.4345], ["Si", 0.4613, 0.3773, 0.4641], ["N", 0.8064, 0.0719, 0.3285], ["Si", 0.8942, 0.4203, 0.4079], ["N", 0.8724, 0.7577, 0.5846], ["O", 0.9928, 0.0562, 0.2723], ["Si", 0.976, 0.887, 0.4263], ["Si", 0.0101, 0.8204, 0.5399], ["N", 0.8211, 0.3773, 0.4756], ["N", 0.4924, 0.9852, 0.727], ["N", 0.0538, 0.5654, 0.4125], ["H", 0.097, 0.5919, 0.2508], ["H", 0.28, 0.2408, 0.2068], ["H", 0.1845, 0.9198, 0.2113], ["H", 0.453, 0.5518, 0.2182], ["H", 0.1407, 0.6595, 0.8789], ["H", 0.284, 0.4447, 0.8662], ["H", 0.6164, 0.8039, 0.92], ["H", 0.8108, 0.6607, 0.8759]]}, "structure_after_r2scan": {"lattice_angstrom": [[11.0, 0.0, 0.0], [-5.5, 9.526, 0.0], [0.0, 0.0, 24.652]], "sites_fractional": [["Mo", 0.1767, 0.7815, 0.0598], ["S", 0.8401, 0.4456, 0.9994], ["S", 0.8407, 0.4511, 0.1266], ["Mo", 0.3402, 0.1143, 0.0598], ["S", 0.0091, 0.7801, 0.9965], ["S", 0.008, 0.7835, 0.1209], ["Mo", 0.1736, 0.2814, 0.0596], ["S", 0.8402, 0.9505, 0.9961], ["S", 0.8426, 0.9484, 0.1229], ["Mo", 0.3414, 0.6141, 0.0606], ["S", 0.0068, 0.2838, 0.9972], ["S", 0.0089, 0.2804, 0.1244], ["Mo", 0.508, 0.9493, 0.0618], ["S", 0.1746, 0.6121, 0.9977], ["S", 0.1789, 0.6174, 0.1241], ["Mo", 0.5072, 0.4476, 0.0595], ["S", 0.1758, 0.1169, 0.9954], ["S", 0.1715, 0.1132, 0.1218], ["Mo", 0.6748, 0.7824, 0.0596], ["S", 0.3407, 0.4482, 0.9962], ["S", 0.3404, 0.4463, 0.1231], ["Mo", 0.8411, 0.1159, 0.0606], ["S", 0.5053, 0.7829, 0.9984], ["S", 0.5091, 0.781, 0.1241], ["Mo", 0.6723, 0.2799, 0.0626], ["S", 0.3439, 0.9491, 0.9969], ["S", 0.3397, 0.9485, 0.1242], ["Mo", 0.8394, 0.6153, 0.0602], ["S", 0.5093, 0.2804, 0.9971], ["S", 0.5039, 0.2811, 0.1242], ["Mo", 0.0079, 0.9495, 0.0581], ["S", 0.6739, 0.6146, 0.996], ["S", 0.6719, 0.6157, 0.122], ["Mo", 0.0096, 0.4491, 0.0623], ["S", 0.6733, 0.116, 0.9981], ["S", 0.6749, 0.1135, 0.1253], ["N", 0.8842, 0.7556, 0.8766], ["Si", 0.4779, 0.0191, 0.5654], ["O", 0.1043, 0.2406, 0.3608], ["N", 0.0117, 0.6762, 0.5043], ["O", 0.689, 0.6079, 0.3204], ["N", 0.988, 0.9186, 0.4949], ["N", 0.2599, 0.9038, 0.7946], ["O", 0.9629, 0.0223, 0.8645], ["N", 0.5073, 0.3752, 0.5341], ["O", 0.3218, 0.5241, 0.851], ["N", 0.7492, 0.8588, 0.7959], ["N", 0.5101, 0.5208, 0.2404], ["N", 0.8892, 0.2505, 0.4091], ["O", 0.1467, 0.9251, 0.5742], ["Si", 0.1415, 0.6067, 0.6618], ["Si", 0.1588, 0.8187, 0.7391], ["N", 0.1876, 0.4948, 0.6341], ["N", 0.4853, 0.7271, 0.6651], ["Si", 0.6889, 0.3382, 0.3115], ["N", 0.183, 0.9519, 0.8971], ["Si", 0.4898, 0.1054, 0.6863], ["N", 0.1641, 0.9362, 0.6886], ["Si", 0.5889, 0.8225, 0.8215], ["Si", 0.9325, 0.5202, 0.7447], ["Si", 0.6775, 0.6712, 0.4443], ["O", 0.9879, 0.4391, 0.7834], ["Si", 0.8634, 0.968, 0.4834], ["O", 0.1472, 0.7263, 0.6195], ["O", 0.2736, 0.8759, 0.3163], ["O", 0.4504, 0.1052, 0.8389], ["N", 0.2779, 0.413, 0.5377], ["N", 0.8199, 0.1736, 0.6147], ["N", 0.2358, 0.2334, 0.7084], ["N", 0.2613, 0.6239, 0.3271], ["Si", 0.0693, 0.1145, 0.8141], ["Si", 0.8056, 0.6422, 0.7181], ["Si", 0.0678, 0.3567, 0.7608], ["Si", 0.9426, 0.1459, 0.3778], ["Si", 0.2384, 0.9552, 0.3649], ["N", 0.0277, 0.282, 0.6987], ["Si", 0.4452, 0.9857, 0.7966], ["N", 0.5352, 0.5296, 0.4375], ["N", 0.6201, 0.1802, 0.5517], ["Si", 0.828, 0.9638, 0.2825], ["N", 0.8179, 0.635, 0.2267], ["N", 0.6426, 0.2578, 0.6626], ["Si", 0.2144, 0.507, 0.5649], ["Si", 0.5445, 0.1709, 0.4067], ["Si", 0.4157, 0.437, 0.5716], ["N", 0.9215, 0.0052, 0.416], ["N", 0.7945, 0.4298, 0.5701], ["Si", 0.7811, 0.1865, 0.466], ["Si", 0.6403, 0.3318, 0.5199], ["N", 0.8068, 0.4614, 0.358], ["Si", 0.2762, 0.0327, 0.8417], ["N", 0.5573, 0.6374, 0.584], ["N", 0.7614, 0.4735, 0.7469], ["O", 0.3085, 0.2749, 0.4335], ["O", 0.3342, 0.6802, 0.5605], ["N", 0.0113, 0.0121, 0.7577], ["N", 0.653, 0.8008, 0.8828], ["Si", 0.8247, 0.6284, 0.3532], ["O", 0.5474, 0.3369, 0.2948], ["O", 0.4374, 0.4297, 0.7796], ["O", 0.1916, 0.0549, 0.3338], ["Si", 0.1508, 0.0662, 0.2709], ["N", 0.7112, 0.7957, 0.4915], ["Si", 0.3685, 0.5332, 0.787], ["Si", 0.4786, 0.7515, 0.5947], ["Si", 0.5279, 0.5885, 0.656], ["N", 0.2418, 0.7271, 0.7127], ["Si", 0.2589, 0.3473, 0.3874], ["O", 0.3619, 0.3922, 0.3356], ["N", 0.8191, 0.0862, 0.5082], ["N", 0.2378, 0.4691, 0.7417], ["N", 0.4715, 0.2262, 0.7306], ["Si", 0.2197, 0.381, 0.6788], ["N", 0.3839, 0.4305, 0.6417], ["N", 0.2854, 0.2236, 0.2471], ["N", 0.5272, 0.8846, 0.3346], ["N", 0.4641, 0.7114, 0.7756], ["Si", 0.3609, 0.7929, 0.325], ["Si", 0.2148, 0.8978, 0.6279], ["O", 0.2483, 0.4734, 0.416], ["O", 0.5398, 0.9373, 0.8315], ["N", 0.1101, 0.8515, 0.4104], ["O", 0.9792, 0.5088, 0.6825], ["N", 0.5601, 0.9236, 0.5738], ["Si", 0.7213, 0.752, 0.5581], ["N", 0.641, 0.5403, 0.6844], ["N", 0.5629, 0.2906, 0.4525], ["Si", 0.8579, 0.5053, 0.2194], ["Si", 0.9097, 0.142, 0.6659], ["N", 0.9811, 0.697, 0.7478], ["O", 0.7717, 0.359, 0.252], ["Si", 0.423, 0.3701, 0.2799], ["N", 0.0304, 0.6157, 0.2335], ["Si", 0.7396, 0.0308, 0.5724], ["Si", 0.739, 0.275, 0.6062], ["N", 0.38, 0.034, 0.4052], ["O", 0.3818, 0.9609, 0.5108], ["N", 0.0043, 0.0528, 0.6468], ["Si", 0.8395, 0.9255, 0.7392], ["N", 0.8256, 0.8, 0.6939], ["Si", 0.8863, 0.8802, 0.6319], ["Si", 0.9922, 0.7453, 0.2532], ["N", 0.1122, 0.9149, 0.2347], ["Si", 0.2247, 0.5969, 0.393], ["Si", 0.1145, 0.7157, 0.4456], ["O", 0.0551, 0.2549, 0.8113], ["Si", 0.4127, 0.9309, 0.4492], ["Si", 0.6796, 0.652, 0.2575], ["Si", 0.8219, 0.8656, 0.8588], ["N", 0.3942, 0.014, 0.6257], ["N", 0.8292, 0.7173, 0.4109], ["Si", 0.6469, 0.04, 0.3536], ["N", 0.7753, 0.906, 0.5918], ["N", 0.246, 0.1615, 0.8165], ["Si", 0.9338, 0.4968, 0.5262], ["Si", 0.6216, 0.3739, 0.705], ["N", 0.7247, 0.8207, 0.2522], ["Si", 0.0494, 0.7956, 0.8927], ["N", 0.2926, 0.7568, 0.4351], ["O", 0.7907, 0.0256, 0.7079], ["Si", 0.421, 0.7846, 0.7188], ["N", 0.6307, 0.1867, 0.3453], ["Si", 0.3496, 0.2625, 0.7601], ["O", 0.962, 0.7443, 0.318], ["Si", 0.1148, 0.0635, 0.6991], ["O", 0.0472, 0.6476, 0.8892], ["O", 0.0661, 0.4766, 0.5371], ["N", 0.6114, 0.0594, 0.4332], ["Si", 0.4618, 0.3696, 0.4641], ["N", 0.8084, 0.067, 0.3287], ["Si", 0.8962, 0.4146, 0.4077], ["N", 0.8687, 0.748, 0.5849], ["O", 0.9949, 0.0518, 0.2719], ["Si", 0.9776, 0.881, 0.4269], ["Si", 0.0077, 0.812, 0.5407], ["N", 0.8227, 0.3707, 0.4748], ["N", 0.4883, 0.9747, 0.7288], ["N", 0.0561, 0.5596, 0.412], ["H", 0.1018, 0.5958, 0.2516], ["H", 0.2902, 0.2315, 0.2062], ["H", 0.1947, 0.9181, 0.2149], ["H", 0.4501, 0.5564, 0.2232], ["H", 0.1326, 0.6461, 0.8819], ["H", 0.2875, 0.4332, 0.8674], ["H", 0.6102, 0.7845, 0.9199], ["H", 0.8145, 0.6512, 0.8738]]}, "definitions": "The barrier for holes is the channel's valence edge less the insulator's, and that for electrons is the insulator's conduction edge less the channel's. By our own rule, the glass's valence edge passes over one filled level for every 20 anions, which in oxides usually puts it 0.2 to 0.7 eV under the highest, and with nitrogen can put it further. Its conduction edge passes over up to as many empty levels that are spread over fewer than ten atoms.", "notes_on_the_results": {"why_null": "Most of this design's stacks have no gap, so charge can cross their interfaces and pin the line-up. The mean barriers are left null, as are those of each stack with no gap."}, "run_times": ["r²SCAN and HSE06 on the channel in our DFT code, 2 runs (3 to 12 atoms): 8 to 30 s each on 16 vCPUs (AMD EPYC, Intel Xeon).", "melt, quench and vibrations of the glass with PET-MAD, 6 runs (129 atoms): 2,822 to 3,154 s each on 4 vCPUs (AMD EPYC).", "r²SCAN relaxation of the glass in our DFT code, 5 runs (129 atoms): 83 to 142 s each on 16 vCPUs (AMD EPYC, Intel Xeon).", "levels of the glass in our DFT code, once with HSE06 and twice with dielectric-dependent PBE0, 5 runs (129 atoms): 141 to 441 s each on 16 vCPUs (AMD EPYC, Intel Xeon).", "r²SCAN relaxation of the glass in our DFT code, with no result: 363 s on 16 vCPUs (Intel Xeon).", "melt and quench of the film with PET-MAD, 16 runs (150 atoms): 1,749 to 3,215 s each on 4 vCPUs (AMD EPYC).", "relaxation of the sheet on the film with PET-MAD and D3, 16 runs (186 atoms): 266 to 916 s each on 4 vCPUs (AMD EPYC, Intel Xeon).", "r²SCAN+rVV10 relaxation of the stack in our DFT code, 16 runs (186 atoms): 59 to 168 s each on 16 vCPUs (AMD EPYC)."]}